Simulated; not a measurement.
{"formula": "Ba3Bi2RuO9", "space_group": "P-1", "property": "electric field gradients and quadrupole couplings", "method": {"name": "r²SCAN", "program": "dft", "known_error": "In our tests on 74 crystals, none a known magnet or with a U, 83 quadrupole couplings lay typically 10% from the measured ones, but small ones can be far off, and in four salts with nearly degenerate d orbitals Fe's Mössbauer splittings were mostly 1.6 to 3 times too large."}, "notes": ["The gradients are for atoms at rest. Vzz is the tensor's principal value of largest size. A coupling is the size of eQVzz/h, for the isotope's tabulated quadrupole moment Q (Stone, IAEA, INDC(NDS)-0833, 2021, and for Bi arXiv:2503.19488). A site's number counts its element's sites in the structure's order. The gradients are calculated with harder PAW data than usual, which can change the gradients at elements other than Bi by about a tenth.", "Spin–orbit coupling is left out, which can move the gradients at and beside Bi. In our tests it moved some heavy elements' by next to nothing, and Bi's in Bi₂Se₃ by over half.", "The gradients are those of the magnetic state, whose order, uneven filling of the orbitals or slight distortion can give a site a gradient or an asymmetry that the structure's symmetry forbids. Where it makes a site's atoms differ, the largest is given. An NQR line leaves out the hyperfine field of that order, which would split it.", "The remaining notes are on the crystal's structure and ground state.", "With spin–orbit coupling a gap in r²SCAN is usually too narrow, so it needn't be nearer the real one than the gap without.", "The magnetic orders were compared without spin–orbit coupling, which is strong on Ru, and can change which is lowest.", "r²SCAN can choose the wrong magnetic order, or give one to a crystal that really has none."], "caution": "Some of these results are doubtful; see the notes after them.", "values": {"sites": {"Ba1": {"Vzz_1e21_V_per_m2": -3.7, "asymmetry": 0.05, "isotope": "137Ba", "quadrupole_coupling_size_MHz": 21.1, "highest_NQR_line_MHz": 10.6}, "Ba2": {"Vzz_1e21_V_per_m2": -5.33, "asymmetry": 0.14, "isotope": "137Ba", "quadrupole_coupling_size_MHz": 30.4, "highest_NQR_line_MHz": 15.3}, "Ba3": {"Vzz_1e21_V_per_m2": 5.63, "asymmetry": 0.81, "isotope": "137Ba", "quadrupole_coupling_size_MHz": 32.1, "highest_NQR_line_MHz": 17.8}, "Bi1": {"Vzz_1e21_V_per_m2": -9.15, "asymmetry": 0.31, "Vzz_axis": "towards a neighbouring O", "isotope": "209Bi", "quadrupole_coupling_size_MHz": 93.4, "highest_NQR_line_MHz": 15.4}, "Bi2": {"Vzz_1e21_V_per_m2": -6.62, "asymmetry": 0.84, "Vzz_axis": "towards a neighbouring O", "isotope": "209Bi", "quadrupole_coupling_size_MHz": 67.6, "highest_NQR_line_MHz": 10.6}, "Bi3": {"Vzz_1e21_V_per_m2": 7.04, "asymmetry": 0.5, "Vzz_axis": "towards a neighbouring O", "isotope": "209Bi", "quadrupole_coupling_size_MHz": 71.8, "highest_NQR_line_MHz": 11.7}, "Ru": {"Vzz_1e21_V_per_m2": 1.8, "asymmetry": 0.16, "isotope": "101Ru", "quadrupole_coupling_size_MHz": 20.0, "highest_NQR_line_MHz": 5.97}, "O1": {"Vzz_1e21_V_per_m2": 8.08, "asymmetry": 0.06, "isotope": "17O", "quadrupole_coupling_size_MHz": 5.0, "highest_NQR_line_MHz": 1.5}, "O2": {"Vzz_1e21_V_per_m2": 11.1, "asymmetry": 0.01, "isotope": "17O", "quadrupole_coupling_size_MHz": 6.86, "highest_NQR_line_MHz": 2.06}, "O3": {"Vzz_1e21_V_per_m2": 10.2, "asymmetry": 0.02, "isotope": "17O", "quadrupole_coupling_size_MHz": 6.31, "highest_NQR_line_MHz": 1.89}, "O4": {"Vzz_1e21_V_per_m2": 8.12, "asymmetry": 0.06, "isotope": "17O", "quadrupole_coupling_size_MHz": 5.03, "highest_NQR_line_MHz": 1.51}, "O5": {"Vzz_1e21_V_per_m2": 8.32, "asymmetry": 0.01, "isotope": "17O", "quadrupole_coupling_size_MHz": 5.15, "highest_NQR_line_MHz": 1.54}, "O6": {"Vzz_1e21_V_per_m2": 8.24, "asymmetry": 0.03, "isotope": "17O", "quadrupole_coupling_size_MHz": 5.1, "highest_NQR_line_MHz": 1.53}, "O7": {"Vzz_1e21_V_per_m2": 8.71, "asymmetry": 0.03, "isotope": "17O", "quadrupole_coupling_size_MHz": 5.39, "highest_NQR_line_MHz": 1.62}, "O8": {"Vzz_1e21_V_per_m2": 10.5, "asymmetry": 0.04, "isotope": "17O", "quadrupole_coupling_size_MHz": 6.53, "highest_NQR_line_MHz": 1.96}, "O9": {"Vzz_1e21_V_per_m2": 7.82, "asymmetry": 0.01, "isotope": "17O", "quadrupole_coupling_size_MHz": 4.84, "highest_NQR_line_MHz": 1.45}}}, "structure": {"cell": {"a": 6.026, "b": 8.602, "c": 10.51, "alpha": 65.68, "beta": 72.88, "gamma": 89.48}, "sites": [["Ba", "2i", 0.1787, 0.4173, 0.6565], ["Ba", "2i", 0.1741, 0.9297, 0.6578], ["Ba", "2i", 0.5003, 0.7616, 0.0049], ["Bi", "1a", 0, 0, 0], ["Bi", "1c", 0, 0.5, 0], ["Bi", "2i", 0.3282, 0.3303, 0.33], ["Ru", "2i", 0.3315, 0.8344, 0.3331], ["O", "2i", 0.0079, 0.7533, 0.4647], ["O", "2i", -0.0298, 0.7296, 0.0241], ["O", "2i", 0.088, 0.3913, 0.1974], ["O", "2i", 0.212, 0.9284, 0.1623], ["O", "2i", 0.3534, 0.6139, 0.3196], ["O", "2i", 0.3469, 0.0761, 0.8065], ["O", "2i", 0.3076, 0.0579, 0.3511], ["O", "2i", 0.3571, 0.5844, 0.8732], ["O", "2i", 0.4543, 0.7465, 0.4989]], "relaxed_in": "r²SCAN", "starting_structure": "a calculated one from the Materials Project"}, "ground_state": {"method": "r²SCAN", "program": "dft", "energy_above_hull_meV_per_atom": 2, "magnetic_order": "antiferromagnetic"}, "notes_on_the_results": {"notes": ["By Löwdin's projections, Bi1's p orbital along the axis of Vzz holds 0.53 electrons, and the two across it 0.53 each on average; Bi2's p orbital along the axis of Vzz holds 0.57 electrons, and the two across it 0.57 each on average; Bi3's p orbital along the axis of Vzz holds 0.53 electrons, and the two across it 0.53 each on average. These counts move charge from anions to cations, so they compare only between sites with like neighbours, and to about 0.03 electron. In our tests an imbalance of under 0.2 electron followed the gradient poorly.", "Where the asymmetry is near 1, Vzz's sign and axis say little.", "The remaining notes are on the crystal's structure and ground state.", "Without a U, the gap in r²SCAN of a compound with moments on an open d shell can be several times too narrow."]}, "run_times": {"this_property": ["r²SCAN single point with electric field gradients (30 atoms, 96 k-points, spin-polarised, 800 eV cutoff): 5.6 min on 16 vCPUs (AMD EPYC).", "r²SCAN single point (30 atoms, 96 k-points, spin-polarised): 5.3 min on 16 vCPUs (Intel Xeon).", "Together these used 2.9 vCPU-hours."]}}